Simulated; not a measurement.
{"formula": "Bi2WO4(TeO3)2", "space_group": "C2/c", "property": "electric field gradients and quadrupole couplings", "method": {"name": "r²SCAN+rVV10", "program": "dft", "known_error": "In our tests on 74 crystals, 83 quadrupole couplings of various elements lay typically 10% from the measured ones, and within 25% four times in five, though small ones can be far off."}, "notes": ["The gradients are for atoms at rest. Vzz is the tensor's principal value of largest size. A coupling is the size of eQVzz/h, for the isotope's tabulated quadrupole moment Q (Stone, IAEA, INDC(NDS)-0833, 2021, and for Bi arXiv:2503.19488). A site's number counts its element's sites in the structure's order. The gradients are calculated with harder PAW data than usual, which can change the gradients at elements other than Bi by about a tenth.", "Spin–orbit coupling is left out, which can move the gradients at and beside Bi, W and Te. In our tests it moved some heavy elements' by next to nothing, and Bi's in Bi₂Se₃ by over half.", "The remaining notes are on the crystal's structure and ground state.", "Without spin–orbit coupling, a wide gap in r²SCAN+rVV10 of an oxide of Bi is typically within about 10% of the measured edge of absorption.", "With spin–orbit coupling a gap in r²SCAN+rVV10 is usually too narrow, so it needn't be nearer the real one than the gap without."], "caution": "Some of these results are doubtful; see the notes after them.", "values": {"sites": {"Bi": {"Vzz_1e21_V_per_m2": -19.3, "asymmetry": 0.44, "Vzz_axis": "at 30° to its shortest bond (to O)", "isotope": "209Bi", "quadrupole_coupling_size_MHz": 196, "highest_NQR_line_MHz": 32.2}, "W": {"Vzz_1e21_V_per_m2": -21.3, "asymmetry": 0.74}, "Te": {"Vzz_1e21_V_per_m2": -50.0, "asymmetry": 0.04}, "O1": {"Vzz_1e21_V_per_m2": -6.83, "asymmetry": 0.4, "isotope": "17O", "quadrupole_coupling_size_MHz": 4.23, "highest_NQR_line_MHz": 1.23}, "O2": {"Vzz_1e21_V_per_m2": 10.4, "asymmetry": 0.87, "isotope": "17O", "quadrupole_coupling_size_MHz": 6.44, "highest_NQR_line_MHz": 1.74}, "O3": {"Vzz_1e21_V_per_m2": 1.66, "asymmetry": 0.73, "isotope": "17O", "quadrupole_coupling_size_MHz": 1.03, "highest_NQR_line_MHz": 0.285}, "O4": {"Vzz_1e21_V_per_m2": 11.1, "asymmetry": 0.33, "isotope": "17O", "quadrupole_coupling_size_MHz": 6.9, "highest_NQR_line_MHz": 2.03}, "O5": {"Vzz_1e21_V_per_m2": 10.4, "asymmetry": 0.15, "isotope": "17O", "quadrupole_coupling_size_MHz": 6.45, "highest_NQR_line_MHz": 1.93}}}, "structure": {"cell": {"a": 12.478, "b": 5.584, "c": 12.224, "beta": 91.19}, "sites": [["Bi", "8f", 0.0921, 0.2443, 0.0463], ["W", "4e", 0, 0.8142, 0.25], ["Te", "8f", 0.1928, 0.2682, 0.3581], ["O", "8f", 0.0021, 0.0961, 0.8998], ["O", "8f", 0.0761, 0.3942, 0.4383], ["O", "8f", 0.1101, 0.3849, 0.7409], ["O", "8f", 0.1156, 0.1096, 0.2453], ["O", "8f", 0.2186, -0.0024, 0.4499]], "relaxed_in": "r²SCAN+rVV10", "starting_structure": "a calculated one from the Materials Project"}, "ground_state": {"method": "r²SCAN+rVV10", "program": "dft", "energy_above_hull_meV_per_atom": 0, "magnetic_order": "none"}, "notes_on_the_results": {"notes": ["By Löwdin's projections, Bi's p orbital along the axis of Vzz holds 0.55 electrons, and the two across it 0.49 each on average. These counts move charge from anions to cations, so they compare only between sites with like neighbours, and to about 0.03 electron. In our tests an imbalance of under 0.2 electron followed the gradient poorly.", "Where the asymmetry is near 1, Vzz's sign and axis say little.", "The remaining notes are on the crystal's structure and ground state.", "The ground state's band edges weren't searched for again with spin–orbit coupling, so its gap with that may be too wide."]}, "run_times": {"this_property": ["r²SCAN+rVV10 single point with electric field gradients (30 atoms, 108 k-points, 800 eV cutoff): 59 s on 16 vCPUs (AMD EPYC).", "r²SCAN+rVV10 single point (30 atoms, 108 k-points): 24 s on 16 vCPUs (AMD EPYC).", "Together these used 22 vCPU-minutes."]}}